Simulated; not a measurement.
{"formula": "Sc2ZnC", "space_group": "P6_3/mmc", "property": "magnetic ground state among collinear orders", "method": {"name": "r²SCAN", "program": "dft", "known_error": "On metals with no moment on V to Ni or in an f shell in our tests, it told rightly whether a magnet has a net moment or is an antiferromagnet in 4 of 7, gave moments to 7 of 18 that have no magnetic order, and made weak magnets' moments several times too large. Its competing phases and elements may have used any of our builds. Put on one zero, their energies agreed within 0.13 meV per atom in nine of ten, but about one magnetic run in fifty ended in another state."}, "notes": ["The moments are spins alone, and a site's is that within a sphere whose radius is about 0.4 of its atom's shortest bond.", "r²SCAN can give a metal moments that are too large, or that the real one lacks, and can choose the wrong order."], "caution": "Some of these results are doubtful; see the notes after them.", "values": {"magnetic_order": "antiferromagnetic", "kind_of_order_is_decided_in_this_method": true, "net_moment_μB_per_formula_unit": 0.0, "site_moments_μB": {"Sc": [0.08, -0.08], "Zn": [0.17, -0.17]}, "list_of_orders": [{"order": "the ground state's order (spins opposed in none of the Zn–Zn pairs at 3.33 Å and all at 7.38 Å)", "energy_meV_per_magnetic_atom": -5.1}, {"order": "spins opposed in none of the Zn–Zn pairs at 3.33 Å and half at 7.38 Å", "energy_meV_per_magnetic_atom": -2.4}, {"order": "parallel spins", "energy_meV_per_magnetic_atom": 0}, {"order": "spins opposed in 2/3 of the Zn–Zn pairs at 3.33 Å and 1/3 at 7.38 Å", "energy_meV_per_magnetic_atom": 7.4}]}, "structure": {"cell": {"a": 3.343, "c": 14.048}, "sites": [["Sc", "4f", "1/3", "2/3", 0.587], ["Zn", "2c", "1/3", "2/3", 0.25], ["C", "2a", 0, 0, 0]], "relaxed_in": "r²SCAN", "starting_structure": "a calculated one from the Open Quantum Materials Database"}, "ground_state": {"method": "r²SCAN", "program": "dft", "energy_above_hull_meV_per_atom": 139}, "notes_on_the_results": {"notes": ["By their coarse meshes of k-points, the list's energies can be several meV off.", "Spins are parallel out to 6.69 Å, and opposed in all of the Zn–Zn pairs at 7.28 Å and in all at 8.02 Å. The spins form alternating (001) layers, 7.0 Å apart.", "This is the lowest state found from nine collinear starts. The list's distances and energies, per Zn, are from rougher runs with fewer k-points, on the structure relaxed from parallel spins. With the two compared states relaxed and with the full k-points, this state lies 8.8 meV per Zn below parallel spins. The list leaves out further states, from +7.8 up."]}}